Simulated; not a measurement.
{"formula": "MnNi6Cu5", "space_group": "P2/m", "property": "Bader charges", "method": {"name": "r²SCAN, with Bader's analysis of the density", "program": "our DFT code", "known_error": "In our tests on over 100 crystals, our DFT code's and VASP's mean charges of an element differed by 0.01 e in the median, and by about 0.3 e at most, in perchlorates, where our DFT code's match a calculation with all the electrons."}, "notes": ["Sites are numbered by element in the order of the structure's list, and are given only where an element's atoms differ by 0.05 e or more.", "A Bader charge is not an oxidation state: in a salt it's usually smaller, and in an alloy it also counts how the atoms share the space.", "Our own script averages the atoms' charges, and gives any maximum of the density on a bond between two like atoms of a non-metal or metalloid to those atoms.", "Electrons between the atoms, as in an electride, count as an atom's unless the density has a maximum there.", "The remaining notes are on the crystal's structure and ground state.", "r²SCAN can give a metal moments that are too large, or that the real one lacks, and can choose the wrong order."], "values": {"mean_charges_e": {"Mn": 0.68, "Ni": -0.11, "Cu": 0.0}, "charges_of_unlike_sites_e": {"Ni1": -0.15, "Ni2": -0.09, "Cu1": -0.06, "Cu2": -0.01, "Cu3": 0.04}, "mean_basin_volumes_Å3": {"Mn": 10.2, "Ni": 11.3, "Cu": 11.0}}, "structure": {"cell": {"a": 4.296, "b": 5.056, "c": 6.123, "beta": 91.34}, "sites": [["Mn", "1a", 0, 0, 0], ["Ni", "2j", 0.5, 0.2521, 0], ["Ni", "4o", 0.1644, 0.2511, 0.3345], ["Cu", "1b", 0, 0.5, 0], ["Cu", "2m", 0.3387, 0, 0.6651], ["Cu", "2n", 0.3351, 0.5, 0.6687]], "relaxed_in": "r²SCAN", "starting_structure": "a calculated one from the Alexandria database"}, "ground_state": {"method": "r²SCAN", "program": "our DFT code", "energy_above_hull_meV_per_atom": 84, "magnetic_order": "ferromagnetic"}, "run_times": {"this_property": ["Our DFT code, r²SCAN single point with Bader charges (12 atoms, 630 k-points, spin-polarised): 87 s on 16 vCPUs (AMD EPYC)."]}}